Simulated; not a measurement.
{"material": "amorphous SiO₂/largely crystalline HfO₂ with an oxide layer of 75% Mg and 25% Ga", "family": "dipole layers between amorphous silica and largely crystalline hafnia", "design": {"dopant": "Ga", "codopant": "Mg", "share": 75}, "added_cations_1e14_per_cm2": {"Ga": 1.81, "Mg": 5.44}, "method": "Learned potentials made this structure. NEP89 quenched the two films, and PET-MAD relaxed them, and then, with every mass set to 25 u, melted the middle of the stack at 5000 K, held it at 3200 K for 4.5 ps, cooled it to 1400 K in 9 ps and then to 100 K, and relaxed it. r²SCAN at 500 eV (PAW, Γ point, dipole correction) then relaxed it for up to 12 steps, towards 0.12 eV/Å. Atoms tagged 0 stayed where the potentials put them, and those tagged 2 moved as one body. The undoped stacks' and crystalline oxides' values were calculated beforehand in the DFT code, with the same PAW files. A threshold shift is the vacuum step of a blank, which is the same stack with a layer of HfO₂, less this stack's.", "check_against_measurements": "This method missed its check: for six elements, differences between mean shifts were 0.32 V off, where 0.25 was allowed and predicting no change gives 0.44. That supports a large change's direction, and not its size. The other quantities are unchecked. No measured shift was compared for Ga.", "limits": "There is no silicon channel, gate metal or fixed charge, and the layer was put at the interface by hand. The potentials have no explicit long-range electrostatics. PET-MAD's energies favour large dipoles more than r²SCAN's do, so it probably exaggerates differences between layers. The slab's free faces can set its gap. The melt's height is fixed by an assumed volume for each oxide, which the added thickness mostly repeats.", "note": "This is one small glass. Its step scatters from glass to glass by 0.6 to 1.2 V, depending on the layer, so only the mean of many is a prediction. A state's shares are as the DFT code divides it among the atoms, and another division would give other shares.", "zero_of_the_shifts": "The blank only adds HfO₂ to HfO₂, which should shift nothing, yet its vacuum step lies 0.26 ± 0.05 V from that of the stack with no layer, for an unknown cause. So the zero of these shifts is unsure by about that much, and those from the blank were mostly more negative than the measured ones. This layer's mean shift is negative from the blank and positive from the stack with no layer, so the calculation doesn't show which way it moves a threshold.", "threshold_shift_of_all_cells_V": {"mean": -0.257, "standard_error": 0.077, "cells": 128, "mean_from_the_stack_with_no_layer": 0.007}, "r2SCAN": {"vacuum_step_hafnia_less_silica_eV": -0.989, "slab_gap_eV": 3.817, "highest_filled_state_shares": {"O": 0.95, "Si": 0.0, "Hf": 0.05, "Mg": 0.0, "Ga": 0.0}, "lowest_empty_state_shares": {"O": 0.45, "Si": 0.0, "Hf": 0.55, "Mg": 0.0, "Ga": 0.0}, "threshold_shift_V": -0.56, "largest_force_left_eV_per_angstrom": 0.105, "dopants": {"Ga": {"effective_coordination_number": 3.87, "oxygen_bond_angstrom": 1.838, "share_of_its_oxygens_on_Si": 0.75, "share_of_its_oxygens_on_Hf": 0.38}, "Mg": {"effective_coordination_number": 4.21, "oxygen_bond_angstrom": 2.033, "share_of_its_oxygens_on_Si": 0.52, "share_of_its_oxygens_on_Hf": 0.67}}, "Si_O_Si_bridges": 39, "oxygens_on_one_Si": 18, "O_O_bonds": 0}, "structure_from_the_learned_potentials": {"cell_angstrom": [10.5, 10.5, 28.0], "elements": "O O Si O O O O O O O Si O O O Si Si O O Si Si O O Si Si O O Si O Si Si O Si Si Si Si Si O Si Si O Si O Si O O O O O Si O O O O O O Si O O O O O O O Si O O Si O O O O O Hf O O Hf O O O O O Hf Hf Hf O Hf O O O O Hf O O O Hf O O Hf Hf O O O O O O O Hf O O O Hf Hf Hf O O O O O O O O Hf O O O Hf Hf Hf O Hf O Hf O O Hf O O O O Hf Hf Hf O O O O O Mg Ga O O O Mg O O Mg Ga Mg O Mg Mg", "tags": "01011101001011010000100101111100011100000000010100001111011111011111100021121221221111222221221111221121121221112112212122112112122221121122122111111111111111111", "positions_angstrom": [[8.918, 8.432, 8.22], [3.499, 0.776, 11.944], [9.775, 1.052, 6.986], [7.999, 10.124, 9.938], [0.779, 0.444, 10.932], [5.798, 0.285, 10.984], [4.837, 8.443, 7.818], [7.249, 8.865, 12.726], [6.283, 1.078, 8.434], [0.777, 1.049, 6.399], [7.754, 7.445, 12.16], [5.702, 6.305, 5.39], [10.06, 9.805, 12.93], [4.79, 6.442, 9.746], [7.134, 6.383, 6.262], [3.052, 7.715, 12.203], [3.78, 4.45, 5.135], [2.109, 9.531, 5.274], [1.842, 8.138, 6.115], [5.511, 2.351, 7.788], [2.181, 3.156, 13.19], [2.535, 3.349, 7.088], [4.111, 5.93, 5.785], [8.656, 3.426, 10.303], [6.579, 3.515, 7.565], [6.172, 4.238, 16.645], [0.381, 1.525, 9.824], [10.467, 3.043, 14.562], [1.573, 9.889, 15.619], [8.73, 8.681, 9.774], [4.159, 5.885, 7.409], [8.142, 3.76, 7.287], [2.794, 3.078, 8.657], [9.161, 3.491, 15.45], [1.392, 3.832, 14.422], [0.441, 9.524, 11.616], [8.94, 2.442, 6.687], [2.239, 0.499, 5.972], [9.228, 8.556, 6.629], [8.087, 7.658, 5.86], [5.133, 6.892, 8.252], [8.111, 5.044, 6.262], [3.501, 2.99, 5.824], [4.367, 2.756, 8.857], [4.866, 2.257, 6.314], [10.12, 2.761, 10.532], [2.849, 6.98, 5.466], [4.876, 4.41, 11.362], [3.508, 9.333, 8.147], [3.264, 0.193, 7.253], [6.653, 6.576, 7.804], [2.259, 8.384, 7.684], [7.88, 7.522, 10.529], [2.902, 6.332, 11.39], [1.751, 8.645, 12.003], [4.248, 10.191, 11.082], [0.204, 7.961, 6.172], [2.78, 4.453, 9.59], [7.536, 2.216, 10.383], [6.598, 6.406, 12.675], [4.355, 8.68, 11.746], [5.369, 9.787, 14.286], [8.663, 4.085, 8.798], [6.928, 0.804, 9.89], [3.568, 9.886, 9.651], [8.351, 4.402, 11.559], [3.836, 5.316, 10.506], [1.775, 2.003, 9.198], [2.475, 0.24, 14.545], [9.102, 10.183, 6.377], [2.8, 1.732, 5.041], [9.939, 0.973, 8.606], [10.31, 8.015, 22.532], [2.114, 7.941, 18.871], [9.676, 4.382, 16.688], [6.81, 2.768, 22.534], [3.757, 4.183, 17.948], [1.563, 4.061, 22.906], [3.31, 1.292, 21.145], [4.509, 8.045, 18.251], [10.308, 9.267, 20.948], [3.31, 2.766, 22.532], [6.692, 0.792, 18.43], [8.662, 7.893, 17.256], [4.412, 1.914, 14.807], [10.254, 4.676, 18.559], [8.56, 1.622, 22.959], [3.31, 6.543, 21.147], [6.811, 6.542, 21.146], [8.558, 9.311, 22.906], [8.56, 5.43, 21.434], [8.584, 0.79, 19.191], [10.311, 6.545, 21.143], [1.559, 1.62, 22.957], [4.384, 0.144, 15.708], [1.565, 5.339, 19.266], [3.483, 1.031, 17.556], [10.388, 0.656, 18.284], [3.31, 8.016, 22.534], [5.06, 1.62, 22.958], [0.633, 0.431, 16.416], [3.498, 7.4, 13.715], [10.309, 1.294, 21.146], [5.122, 10.34, 19.334], [0.663, 2.688, 18.305], [5.06, 6.87, 22.958], [3.237, 6.264, 18.425], [6.809, 9.266, 20.95], [10.309, 4.017, 20.952], [7.22, 9.189, 18.04], [6.204, 7.922, 19.175], [6.393, 2.715, 15.268], [6.811, 8.015, 22.533], [1.518, 0.127, 19.305], [2.853, 9.337, 16.537], [5.056, 4.061, 22.907], [8.556, 4.062, 22.908], [5.327, 4.337, 14.283], [6.81, 1.293, 21.147], [6.269, 2.619, 18.772], [8.562, 6.87, 22.959], [5.06, 0.18, 21.434], [9.925, 9.222, 18.067], [8.278, 2.245, 15.97], [3.31, 4.016, 20.948], [2.539, 2.757, 17.573], [6.566, 4.528, 18.57], [1.559, 0.18, 21.431], [5.155, 5.838, 19.356], [5.06, 5.43, 21.434], [5.059, 9.31, 22.907], [8.558, 0.181, 21.433], [6.81, 4.015, 20.95], [3.16, 6.265, 16.472], [3.217, 9.626, 18.657], [1.558, 9.311, 22.904], [2.315, 3.608, 15.768], [8.45, 4.833, 19.34], [3.31, 9.265, 20.949], [10.31, 2.766, 22.534], [6.378, 4.283, 12.656], [1.559, 5.431, 21.434], [1.559, 6.87, 22.959], [6.69, 2.234, 13.283], [10.019, 6.647, 18.094], [0.963, 5.382, 14.133], [8.208, 4.303, 14.382], [4.294, 4.744, 15.948], [3.114, 1.663, 13.451], [9.216, 7.039, 12.844], [7.195, 6.665, 18.023], [6.096, 0.939, 16.503], [9.573, 5.123, 13.144], [8.564, 8.162, 15.367], [10.179, 8.688, 10.466], [6.617, 0.215, 13.009], [9.729, 8.434, 14.06], [2.088, 6.875, 14.989], [0.886, 8.51, 15.039], [5.468, 8.03, 13.454], [0.28, 7.98, 19.339]]}, "structure_after_r2SCAN": {"cell_angstrom": [10.5, 10.5, 28.0], "elements": "O O Si O O O O O O O Si O O O Si Si O O Si Si O O Si Si O O Si O Si Si O Si Si Si Si Si O Si Si O Si O Si O O O O O Si O O O O O O Si O O O O O O O Si O O Si O O O O O Hf O O Hf O O O O O Hf Hf Hf O Hf O O O O Hf O O O Hf O O Hf Hf O O O O O O O Hf O O O Hf Hf Hf O O O O O O O O Hf O O O Hf Hf Hf O Hf O Hf O O Hf O O O O Hf Hf Hf O O O O O Mg Ga O O O Mg O O Mg Ga Mg O Mg Mg", "tags": "01011101001011010000100101111100011100000000010100001111011111011111100021121221221111222221221111221121121221112112212122112112122221121122122111111111111111111", "positions_angstrom": [[8.918, 8.432, 8.22], [3.406, 0.784, 11.939], [9.775, 1.052, 6.986], [7.939, 10.132, 9.929], [0.685, 0.43, 10.942], [5.701, 0.282, 10.97], [4.837, 8.443, 7.818], [7.043, 8.894, 12.716], [6.283, 1.078, 8.434], [0.777, 1.049, 6.399], [7.507, 7.475, 12.107], [5.702, 6.305, 5.39], [9.843, 9.836, 12.905], [4.748, 6.467, 9.741], [7.134, 6.383, 6.262], [2.896, 7.732, 12.19], [3.78, 4.45, 5.135], [2.109, 9.531, 5.274], [1.842, 8.138, 6.115], [5.511, 2.351, 7.788], [1.792, 3.067, 13.015], [2.535, 3.349, 7.088], [4.111, 5.93, 5.785], [8.588, 3.424, 10.305], [6.579, 3.515, 7.565], [5.648, 4.184, 16.632], [0.35, 1.543, 9.84], [10.03, 3.139, 14.351], [1.198, 9.874, 15.552], [8.63, 8.674, 9.762], [4.159, 5.885, 7.409], [8.142, 3.76, 7.287], [2.794, 3.078, 8.657], [8.78, 3.587, 15.327], [1.026, 3.803, 14.227], [0.281, 9.531, 11.638], [8.94, 2.442, 6.687], [2.239, 0.499, 5.972], [9.228, 8.556, 6.629], [8.087, 7.658, 5.86], [5.133, 6.892, 8.252], [8.111, 5.044, 6.262], [3.501, 2.99, 5.824], [4.367, 2.756, 8.857], [4.866, 2.257, 6.314], [10.055, 2.763, 10.544], [2.849, 6.98, 5.466], [4.737, 4.423, 11.335], [3.508, 9.333, 8.147], [3.264, 0.193, 7.253], [6.653, 6.576, 7.804], [2.259, 8.384, 7.684], [7.685, 7.565, 10.48], [2.794, 6.384, 11.318], [1.586, 8.653, 12.043], [4.148, 10.197, 11.083], [0.204, 7.961, 6.172], [2.733, 4.482, 9.532], [7.475, 2.21, 10.401], [6.356, 6.436, 12.619], [4.206, 8.698, 11.766], [5.109, 9.786, 14.308], [8.663, 4.085, 8.798], [6.864, 0.802, 9.91], [3.505, 9.886, 9.643], [8.208, 4.411, 11.523], [3.75, 5.359, 10.47], [1.764, 2.019, 9.237], [2.111, 0.218, 14.475], [9.102, 10.183, 6.377], [2.8, 1.732, 5.041], [9.939, 0.973, 8.606], [9.754, 7.945, 22.483], [1.561, 7.9, 18.731], [9.379, 4.456, 16.54], [6.254, 2.697, 22.486], [3.128, 4.101, 17.862], [1.007, 3.99, 22.857], [2.754, 1.222, 21.096], [3.962, 7.96, 18.256], [9.752, 9.197, 20.9], [2.754, 2.696, 22.483], [6.156, 0.754, 18.449], [8.115, 7.876, 17.193], [4.03, 1.893, 14.771], [9.741, 4.654, 18.482], [8.004, 1.552, 22.91], [2.754, 6.473, 21.098], [6.255, 6.472, 21.097], [8.003, 9.24, 22.858], [8.004, 5.36, 21.385], [8.059, 0.751, 19.14], [9.755, 6.474, 21.094], [1.003, 1.55, 22.908], [4.009, 0.118, 15.665], [1.004, 5.328, 19.224], [3.029, 0.982, 17.479], [9.873, 0.636, 18.22], [2.754, 7.946, 22.485], [4.504, 1.55, 22.909], [0.288, 0.419, 16.39], [3.282, 7.394, 13.712], [9.754, 1.223, 21.097], [4.573, 10.273, 19.292], [0.142, 2.653, 18.201], [4.505, 6.8, 22.91], [2.696, 6.19, 18.353], [6.253, 9.196, 20.901], [9.753, 3.947, 20.903], [6.672, 9.138, 18.011], [5.667, 7.853, 19.132], [5.978, 2.688, 15.276], [6.256, 7.945, 22.484], [0.978, 0.072, 19.246], [2.482, 9.29, 16.442], [4.5, 3.991, 22.858], [8.001, 3.992, 22.86], [4.989, 4.316, 14.226], [6.254, 1.223, 21.098], [5.67, 2.567, 18.747], [8.007, 6.8, 22.91], [4.504, 0.11, 21.385], [9.382, 9.22, 17.961], [7.91, 2.354, 15.902], [2.754, 3.946, 20.9], [1.99, 2.651, 17.399], [6.037, 4.465, 18.554], [1.003, 0.11, 21.382], [4.596, 5.737, 19.304], [4.504, 5.36, 21.385], [4.503, 9.24, 22.858], [8.003, 0.111, 21.384], [6.254, 3.945, 20.902], [2.694, 6.21, 16.403], [2.686, 9.572, 18.584], [1.002, 9.241, 22.856], [1.897, 3.516, 15.584], [7.927, 4.718, 19.259], [2.754, 9.195, 20.9], [9.754, 2.696, 22.486], [6.18, 4.297, 12.696], [1.003, 5.36, 21.385], [1.003, 6.8, 22.91], [6.427, 2.24, 13.318], [9.412, 6.632, 18.094], [0.714, 5.378, 13.954], [7.847, 4.46, 14.298], [3.812, 4.671, 15.855], [2.778, 1.633, 13.38], [8.956, 7.074, 12.803], [6.653, 6.612, 17.976], [5.697, 0.934, 16.496], [9.33, 5.164, 13.058], [8.132, 8.177, 15.298], [10.051, 8.652, 10.501], [6.39, 0.234, 13.058], [9.337, 8.488, 14.017], [1.747, 6.888, 14.873], [0.496, 8.499, 14.994], [5.272, 8.021, 13.501], [-0.257, 7.976, 19.252]]}, "run_times": ["melt and quench of 2 cells with the learned potential PET-MAD, 64 runs (161 atoms): 2,047 to 5,762 s each on 4 vCPUs (AMD EPYC, Intel Xeon).", "r²SCAN relaxation, 128 runs (161 atoms): 95 to 1,109 s each on 16 vCPUs (AMD EPYC, Intel Xeon).", "HSE06 single point, 4 runs (161 atoms): 437 to 727 s each on 16 vCPUs (AMD EPYC, Intel Xeon)."]}